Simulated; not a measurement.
{"formula": "SrPd9Al2", "space_group": "I4_1/amd", "property": "electric field gradients and quadrupole couplings", "method": {"name": "r²SCAN", "program": "our DFT code", "known_error": "In our tests on 74 crystals, 83 quadrupole couplings of various elements lay typically 10% from the measured ones, and within 25% four times in five, though small ones can be far off."}, "notes": ["The gradients are for atoms at rest. Vzz is the tensor's principal value of largest size. A coupling is the size of eQVzz/h, for the isotope's tabulated quadrupole moment Q (Stone, IAEA, INDC(NDS)-0833, 2021). A site's number counts its element's sites in the structure's order."], "caution": "Some of these results are doubtful; see the notes after them.", "structure": {"origin_choice": 2, "cell": {"a": 10.794, "c": 6.829}, "sites": [["Sr", "4a", 0, 0.75, 0.125], ["Pd", "4b", 0, 0.25, 0.375], ["Pd", "32i", 0.1238, 0.052, 0.1846], ["Al", "8d", 0, 0, 0.5]], "relaxed_in": "r²SCAN", "starting_structure": "a guess, made by putting other elements into another crystal's structure, and relaxing or resizing it with learned potentials"}, "values": {"sites": {"Sr": {"Vzz_1e21_V_per_m2": -0.69, "asymmetry": 0.0, "isotope": "87Sr", "quadrupole_coupling_size_MHz": 5.07, "highest_NQR_line_MHz": 0.846}, "Pd1": {"Vzz_1e21_V_per_m2": 4.38, "asymmetry": 0.0, "isotope": "105Pd", "quadrupole_coupling_size_MHz": 69.9, "highest_NQR_line_MHz": 21.0}, "Pd2": {"Vzz_1e21_V_per_m2": 4.94, "asymmetry": 0.73, "isotope": "105Pd", "quadrupole_coupling_size_MHz": 78.8, "highest_NQR_line_MHz": 21.8}, "Al": {"Vzz_1e21_V_per_m2": 1.79, "asymmetry": 0.22, "Vzz_axis": "at 57° to its shortest bond (to Pd)", "isotope": "27Al", "quadrupole_coupling_size_MHz": 6.34, "highest_NQR_line_MHz": 1.88}}}, "ground_state": {"method": "r²SCAN", "program": "our DFT code", "energy_above_hull_meV_per_atom": 0, "magnetic_order": "none"}, "notes_on_the_results": {"notes": ["By Löwdin's projections, Al's p orbital along the axis of Vzz holds 0.66 electrons, and the two across it 0.72 each on average. These counts move charge from anions to cations, so they compare only between sites with like neighbours, and to about 0.03 electron. In our tests an imbalance of under 0.2 electron followed the gradient poorly.", "The gradient at Pd1 and Pd2 is what is left of large parts that cancel. In our repeats of gradients over 0.3 × 10²¹ V/m² that passed our other checks, our DFT code's and VASP's sizes differed by over a quarter at 3 of 36 sites of Pd and 12 of 55 of Pt.", "At Sr, Pd1 and Pd2, a coarser mesh of k-points may change the gradient by up to a quarter, or by 0.04 × 10²¹ V/m² where it is small."]}, "run_times": {"this_property": ["Our DFT code, r²SCAN single point with electric field gradients, 2 runs (24 atoms): 29 s (500 k-points) and 32 s (256 k-points) on 16 vCPUs (Intel Xeon).", "Our DFT code, r²SCAN single point (24 atoms, 256 k-points): 49 s on 16 vCPUs (Intel Xeon).", "Together these used 29 vCPU-minutes."]}}